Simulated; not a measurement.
{"formula": "Pd4AlGe", "space_group": "Pmc2_1", "property": "relaxed structure and formation energy", "method": {"name": "r²SCAN", "program": "dft", "known_error": "On alloys and other crystals with few anions or none in our tests, it missed measured formation enthalpies by 0.05 eV per atom and volumes by 1.5% on average. Its competing phases and elements may have used any of our builds. Put on one zero, their energies agreed within 0.13 meV per atom in nine of ten, but about one magnetic run in fifty ended in another state."}, "notes": ["A learned potential took the relaxation's first steps, and DFT finished it. No distortion of lower symmetry was looked for, except any that an order of spins or orbitals brings, so the crystal may be unstable against one.", "The hull is built from a list of measured and predicted phases of these elements, in the same method. Most of those were relaxed by a learned potential and then loosely by DFT, which in a few left the potential's cell as it was.", "In our tests the cohesive energies of 22 transition metals missed by 0.4 eV per atom on average, and a compound carries its elements' errors in proportion.", "The states at the Fermi level are averaged over about 0.1 eV.", "A label such as Pd1 counts that element's sites, in the structure's order.", "The formation energy is relative to fcc Pd (ferromagnetic in r²SCAN, unlike the real metal; the moments lower that metal by about 10 meV per Pd atom), fcc Al and diamond Ge.", "Our list of phases has no other structure of this formula, so none was compared."], "structure": {"cell": {"a": 4.003, "b": 7.73, "c": 5.691}, "sites": [["Pd", "2a", 0, 0.0641, 0], ["Pd", "2a", 0, 0.3124, 0.3815], ["Pd", "2b", 0.5, 0.1854, 0.6936], ["Pd", "2b", 0.5, 0.4462, 0.0823], ["Al", "2a", 0, 0.3706, 0.8137], ["Ge", "2b", 0.5, 0.137, 0.2575]], "relaxed_in": "r²SCAN", "before_relaxation": {"source": "a guess, made by putting other elements into another crystal's structure, and relaxing or resizing it with learned potentials", "space_group": "Pmc2_1", "cell": {"a": 4.024, "b": 7.714, "c": 5.697}, "sites": [["Pd", "2a", 0, 0.0636, 0], ["Pd", "2a", 0, 0.3108, 0.3831], ["Pd", "2b", 0.5, 0.1877, 0.6964], ["Pd", "2b", 0.5, 0.4447, 0.0839], ["Al", "2a", 0, 0.373, 0.8167], ["Ge", "2b", 0.5, 0.1344, 0.2605]]}}, "values": {"formation_energy_eV_per_atom": -0.671, "energy_above_hull_meV_per_atom": 4, "cohesive_energy_eV_per_atom": 4.65, "band_gap_eV": 0.0, "states_at_fermi_level_per_eV_per_atom": 0.22, "unenhanced_sommerfeld_coefficient_mJ_per_K2_per_mol_of_atoms": 0.52, "density_g_per_cm3": 9.91, "volume_Å3_per_atom": 14.68, "magnetic_order": "none", "dimensions_of_bonding": 3, "is_polar": true, "nearest_neighbours_Å": {"Pd–Al": 2.48, "Pd–Ge": 2.51}, "neighbours": {"Pd1": "4 Ge (2 at 2.54 and 2 at 2.89 Å), 1 Al at 2.60 Å and 8 Pd at 2.82 to 3.01 Å", "Pd2": "2 Al at 2.48 and 2.50 Å, 2 Ge at 2.52 Å and 8 Pd at 2.82 to 2.99 Å", "Pd3": "2 Ge at 2.51 and 2.52 Å, 2 Al at 2.55 Å and 8 Pd at 2.82 to 2.99 Å", "Pd4": "4 Al (2 at 2.59 and 2 at 2.78 Å), 1 Ge at 2.59 Å and 8 Pd at 2.82 to 2.99 Å", "Al": "9 Pd at 2.48 to 2.78 Å", "Ge": "9 Pd at 2.51 to 2.89 Å"}, "shortest_distances_of_other_pairs_Å": {"Al–Al": 3.48, "Ge–Ge": 3.55, "Al–Ge": 3.69}, "lowest_mixture_of_other_formulas": [{"formula": "Pd2Al", "space_group": "Pnma", "share_of_atoms": 0.5, "formation_energy_eV_per_atom": -0.828, "structure_is_from": "the Materials Project"}, {"formula": "Pd2Ge", "space_group": "P-62m", "share_of_atoms": 0.5, "formation_energy_eV_per_atom": -0.522, "structure_is_from": "the Materials Project"}], "energy_above_that_mixture_meV_per_atom": 4}, "notes_on_the_results": {"notes": ["The relaxed crystal is itself among the listed phases, one built by analogy with a form of Ni₄AlGe.", "No lower state came from starting with parallel spins."]}, "run_times": {"relaxation_and_ground_state": ["The learned potential PET-MAD, first guess at the structure, which DFT may not use (12 atoms): 11 s on 4 vCPUs (AMD EPYC).", "r²SCAN single point, 5 runs (12 atoms): from 19 s (200 k-points, light settings) to 49 s (480 k-points) on 4 vCPUs (AMD EPYC), summing to 2.6 min.", "r²SCAN relaxation, 2 runs (12 atoms): 20 s (210 k-points, 8 steps) and 34 s (480 k-points, 5 steps) on 16 vCPUs (AMD EPYC).", "r²SCAN single point with band energies (12 atoms, 240 k-points, bands at 240 k-points): 30 s on 16 vCPUs (AMD EPYC).", "Together these used 34 vCPU-minutes."]}}